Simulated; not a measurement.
{"formula": "NiZrF6", "space_group": "R-3", "property": "electronic permittivity and Born charges", "method": {"name": "HSE06 perturbation theory, with the ions held, on the structure from r²SCAN+U (U = 2.4 eV on Ni), in its magnetic order and averaged over that order's domains", "program": "dft", "known_error": "In our tests of HSE06 on 15 magnetic insulators, beside four in which it gave no value or didn't finish, the electronic permittivity was typically 6% from the measured one, and no crystal's mean error was much over 10%, except in two compounds of Eu, whose values were 20 and 51% too high."}, "notes": ["The indices and the reflectance, at normal incidence, hold well below the gap and above the vibrations, and the polarisability is by Clausius and Mossotti's relation. A single permittivity is a mean over directions, and the single index and the reflectance follow from the mean electronic permittivity. The principal indices are listed lowest first, and the birefringence is their spread.", "Tensors have x along a and y in the plane of a and b, and a Born tensor is that of the atom at its site's listed position, with a row for each direction of the field.", "The structure's stability wasn't tested in HSE06.", "The remaining notes are on the crystal's structure and ground state.", "In our tests on five chlorides and bromides, the gap in r²SCAN with a U was up to 1.5 eV too narrow. We have tested no fluoride, whose gap may be several eV too narrow.", "r²SCAN+U can choose the wrong magnetic order, or give one to a crystal that really has none."], "structure": {"cell": {"a": 5.345, "c": 13.961}, "sites": [["Ni", "3a", 0, 0, 0], ["Zr", "3b", 0, 0, 0.5], ["F", "18f", 0.0022, 0.4003, 0.7499]], "relaxed_in": "r²SCAN+U (U = 2.4 eV on Ni)", "starting_structure": "a guess, made by putting other elements into another crystal's structure, and relaxing or resizing it with learned potentials"}, "values": {"electronic_permittivity": 2.2, "refractive_index": 1.48, "principal_refractive_indices": [1.481, 1.481, 1.492], "birefringence": 0.01, "reflectance_below_the_gap": 0.038, "electronic_polarisability_Å3_per_formula_unit": 7.87, "electronic_permittivity_tensor": [[2.19, 0, 0], [0, 2.19, 0], [0, 0, 2.22]], "born_charges_e": [{"site": "Ni", "mean": 2.36, "tensor": [[2.32, 0.24, 0], [-0.24, 2.32, 0], [0, 0, 2.46]]}, {"site": "Zr", "mean": 4.78, "tensor": [[4.76, -0.31, 0], [0.31, 4.76, 0], [0, 0, 4.83]]}, {"site": "F", "mean": -1.19, "tensor": [[-1.53, -0.35, 0.72], [-0.37, -0.83, 0.33], [0.73, 0.31, -1.21]]}]}, "ground_state": {"method": "r²SCAN+U", "program": "dft", "energy_above_hull_meV_per_atom": 19, "magnetic_order": "antiferromagnetic"}, "run_times": {"this_property": ["HSE06 single point (16 atoms, 12 k-points, spin-polarised): 49 s on 16 vCPUs (Intel Xeon).", "HSE06 DFPT permittivity and Born charges with their ground state (16 atoms, 12 k-points, further k-points of its own for the field's response, spin-polarised): 7.5 min on 16 vCPUs (Intel Xeon).", "Together these used 2.2 vCPU-hours."]}}